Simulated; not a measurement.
{"formula": "LaAgSn", "space_group": "P6_3mc", "property": "relaxed structure and formation energy", "method": {"name": "r²SCAN", "program": "dft", "known_error": "On alloys and other crystals with few anions or none in our tests, it missed measured formation enthalpies by 0.05 eV per atom and volumes by 1.5% on average. Its competing phases and elements may have used one too. Put on one zero, their energies agreed within 0.13 meV per atom in nine of ten, but about one magnetic run in fifty ended in another state."}, "notes": ["A learned potential took the relaxation's first steps, and DFT finished it. No distortion of lower symmetry was looked for, except any that an order of spins or orbitals brings, so the crystal may be unstable against one.", "The values with spin–orbit coupling rest on a further run, with no atom moved. All the others leave it out.", "The hull is built from a list of measured and predicted phases of these elements, in the same method. Most of those were relaxed by a learned potential and then loosely by DFT, which in a few left the potential's cell as it was.", "In our tests the cohesive energies of 22 transition metals missed by 0.4 eV per atom on average, and a compound carries its elements' errors in proportion.", "The states at the Fermi level are averaged over about 0.1 eV.", "The formation energy is relative to double hcp La, fcc Ag and grey Sn.", "r²SCAN puts grey tin, the reference for Sn, about 0.1 eV per atom too far below white tin, the metal (against the real difference in Mehl et al., arXiv:2010.07168). So a metal's formation energy can be about 0.1 eV too high for each Sn atom, as our fit to measured intermetallics also finds, with a wide scatter. That changes its energy above the hull only where elemental Sn is a competing phase."], "structure": {"cell": {"a": 4.82, "c": 7.992}, "sites": [["La", "2a", 0, 0, 0], ["Ag", "2b", "1/3", "2/3", 0.209], ["Sn", "2b", "1/3", "2/3", 0.78]], "relaxed_in": "r²SCAN", "before_relaxation": {"source": "a calculated one from the Open Quantum Materials Database", "space_group": "P6_3mc", "cell": {"a": 4.85, "c": 7.858}, "sites": [["La", "2a", 0, 0, 0], ["Ag", "2b", "1/3", "2/3", 0.2047], ["Sn", "2b", "1/3", "2/3", 0.7812]]}}, "values": {"formation_energy_eV_per_atom": -0.722, "energy_above_hull_meV_per_atom": 0, "cohesive_energy_eV_per_atom": 4.08, "band_gap_eV": 0.0, "states_at_fermi_level_per_eV_per_atom": 0.08, "unenhanced_sommerfeld_coefficient_mJ_per_K2_per_mol_of_atoms": 0.19, "density_g_per_cm3": 7.55, "volume_Å3_per_atom": 26.8, "magnetic_order": "none", "formation_energy_with_spin_orbit_eV_per_atom": -0.725, "band_gap_with_spin_orbit_eV": 0.0, "states_at_fermi_level_with_spin_orbit_per_eV_per_atom": 0.08, "dimensions_of_bonding": 3, "is_polar": true, "nearest_neighbours_Å": {"Ag–Sn": 2.84, "La–Ag": 3.25}, "neighbours": {"La": "6 Ag (3 at 3.25 and 3 at 3.63 Å), 6 Sn (3 at 3.29 and 3 at 3.57 Å) and 2 La at 4.00 Å", "Ag": "4 Sn (3 at 2.84 and 1 at 3.43 Å) and 6 La (3 at 3.25 and 3 at 3.63 Å)", "Sn": "4 Ag (3 at 2.84 and 1 at 3.43 Å) and 6 La (3 at 3.29 and 3 at 3.57 Å)"}, "lowest_mixture_of_other_formulas": [{"formula": "La3Ag4Sn4", "space_group": "Immm", "share_of_atoms": 0.649, "formation_energy_eV_per_atom": -0.645, "structure_is_from": "the Materials Project"}, {"formula": "La4Sn3", "space_group": "I-43d", "share_of_atoms": 0.227, "formation_energy_eV_per_atom": -0.931, "structure_is_by_analogy": true}, {"formula": "La14Ag51", "space_group": "P-6", "share_of_atoms": 0.124, "formation_energy_eV_per_atom": -0.253, "structure_is_from": "the Materials Project"}], "energy_above_that_mixture_meV_per_atom": -61}, "notes_on_the_results": {"notes": ["Learned potentials relaxed some other structures of this formula and put them higher, and DFT didn't calculate them, so one may still be lower. The nearest are in space groups P6_3/mmc and P-3m1, and are estimated to lie about 15 and 275 meV per atom higher.", "The relaxed crystal is itself among the listed phases, one built by analogy with a form of PrAgSn.", "No lower state came from starting with parallel spins.", "It has no gap, as the valence and conduction bands overlap, by at least 0.36 eV.", "With spin–orbit coupling it has no gap, as the valence and conduction bands overlap by at least 0.44 eV. Without it there is none, as they overlap by at least 0.36 eV. The two overlaps come from different k-points, so a change in them needn't all be the coupling's."]}, "run_times": {"relaxation_and_ground_state": ["The learned potential PET-MAD, first guess at the structure, which DFT may not use (6 atoms): 13 s on 4 vCPUs (Intel Xeon).", "r²SCAN single point, 5 runs (6 atoms): from 10 s (320 k-points, light settings) to 19 s (320 k-points, spin-polarised, light settings) on 4 vCPUs (AMD EPYC), summing to 77 s.", "r²SCAN relaxation (6 atoms, 320 k-points, 6 steps): 29 s on 4 vCPUs (AMD EPYC).", "r²SCAN single point with band energies, 2 runs (6 atoms, 320 k-points): 15 s (bands at 13 k-points) and 29 s (bands at 138 k-points) on 4 vCPUs (AMD EPYC).", "r²SCAN single point with band energies (6 atoms, 320 k-points, bands at 357 k-points): 16 s on 16 vCPUs (AMD EPYC).", "r²SCAN single point with density of states (6 atoms, 144 k-points, 1,152-point k-mesh for the density of states): 19 s on 4 vCPUs (AMD EPYC).", "r²SCAN+SOC single point with density of states (6 atoms, 144 k-points, 1,152-point k-mesh for the density of states): 26 s on 16 vCPUs (AMD EPYC).", "r²SCAN+SOC single point with band energies (6 atoms, 144 k-points, bands at 10 k-points): 29 s on 4 vCPUs (AMD EPYC).", "Together these used 25 vCPU-minutes."]}}